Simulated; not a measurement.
{"series": "On LaF₃(0001), TiL₄ hands one L to one La atom, and leaves with one of the surface's halogen atoms", "what_changes": "the ligand L", "about": "These values are gathered from the members' own records, and the series may have further members that aren't given here. A pair of members is compared in the methods that have both. The methods disagree on it if two put it in opposite orders, each by more than any stated margin, and it's otherwise too close to tell if one is within that margin. Signs are counted likewise. A percentage is null where the mean size is within the margin. Agreement between methods doesn't show that they're right.", "quantities": [{"quantity": "the largest rise on the whole way from the reactants to the products, any desorption included, in eV", "methods_and_checks": ["A model of a step in thermal atomic layer etching. Materials and reagents are varied systematically, so this pair needn't be a known or workable etch. A star marks what is bound to the surface. Each gas is the one written molecule, though some would condense or form dimers, as those of Al and Ga do strongly. Plane-wave PAW DFT on slabs in the DFT code, with no zero-point terms. A learned potential proposed the structures, r²SCAN+rVV10 converged them, and any other method is a single point on those. This sort missed our check against the temperatures at which chlorosilanes begin to exchange Cl for F on fluoride powders, which tests only an order. Over 14 cases, the path's highest point over the free reagent in r²SCAN+rVV10 put 16 of 22 like pairs (73%) in the measured order, where the mark was 75% and chance gives 50%. No other reagent or sort of surface was tested. Si(CH₃)₄, which doesn't react, lay above SiCl₄ on 5 of the 5 fluorides that have both values, where the mark was 5 of 6. No single step's measured barrier was found. RPBE has no dispersion term, so can put a state that dispersion binds, as it does a large adsorbed molecule, far too high. The methods' agreement is therefore also counted without it. A search with twice the effort and another seed led DFT to a highest saddle or a product over 0.1 eV lower in 8 of 28 repeated cases (by up to 1.19 eV), and to another sort of outcome in 3. On bare oxides alone, it found a lower one in 4 of 7. "], "members": [{"member": "Br", "note": "F* + TiBr₄ → Br* + TiFBr₃. Ti goes to a bridging F of the same La atom. The Ti–F bond is already made at the path's start, and its forming may have a barrier. In r²SCAN+rVV10 this path's own products lie 0.6 eV above the saddle. Its own record lists a doubt.", "r²SCAN+rVV10": 1.35, "HSE06-D3(BJ)": 1.48, "rev-vdW-DF2": 0.99, "RPBE": 0.65, "ωB97M-V": 1.37}, {"member": "Cl", "note": "F* + TiCl₄ → Cl* + TiFCl₃. Ti goes to a bridging F of the same La atom. The Ti–F bond is already made at the path's start, and its forming may have a barrier. The path starts after a move of one of the surface's F, whose barrier is unknown. In r²SCAN+rVV10 this path's own products lie 0.5 eV above the saddle. Its own record lists a doubt.", "r²SCAN+rVV10": 1.3, "HSE06-D3(BJ)": 1.33, "rev-vdW-DF2": 0.94, "RPBE": 0.54, "ωB97M-V": 1.29}], "agreement": {"margin": 0.03, "all methods but RPBE": {"on_each_member's_sign": {"agree": 2, "disagree": 0}, "on_each_pair's_order": {"agree": 1, "disagree": 0}}, "all methods": {"on_each_member's_sign": {"agree": 2, "disagree": 0}, "on_each_pair's_order": {"agree": 1, "disagree": 0}}, "HSE06-D3(BJ) against r²SCAN+rVV10": {"on_each_member's_sign": {"agree": 2, "disagree": 0}, "on_each_pair's_order": {"agree": 1, "disagree": 0}, "mean_difference": 0.08, "mean_absolute_difference_as_percent_of_the_mean_size": 6.0, "mean_absolute_difference_in_changes_between_members_as_percent_of_their_mean_size": 200.0}, "rev-vdW-DF2 against r²SCAN+rVV10": {"on_each_member's_sign": {"agree": 2, "disagree": 0}, "on_each_pair's_order": {"agree": 1, "disagree": 0}, "mean_difference": -0.36, "mean_absolute_difference_as_percent_of_the_mean_size": 27.2, "mean_absolute_difference_in_changes_between_members_as_percent_of_their_mean_size": 0.0}, "ωB97M-V against r²SCAN+rVV10": {"on_each_member's_sign": {"agree": 2, "disagree": 0}, "on_each_pair's_order": {"agree": 1, "disagree": 0}, "mean_difference": 0.005, "mean_absolute_difference_as_percent_of_the_mean_size": 1.1, "mean_absolute_difference_in_changes_between_members_as_percent_of_their_mean_size": 60.0}, "RPBE against r²SCAN+rVV10": {"on_each_member's_sign": {"agree": 2, "disagree": 0}, "on_each_pair's_order": {"agree": 1, "disagree": 0}, "mean_difference": -0.73, "mean_absolute_difference_as_percent_of_the_mean_size": 55.1, "mean_absolute_difference_in_changes_between_members_as_percent_of_their_mean_size": 120.0}}}, {"quantity": "the adsorption energy, in eV", "methods_and_checks": ["A model of a step in thermal atomic layer etching. Materials and reagents are varied systematically, so this pair needn't be a known or workable etch. A star marks what is bound to the surface. Each gas is the one written molecule, though some would condense or form dimers, as those of Al and Ga do strongly. Plane-wave PAW DFT on slabs in the DFT code, with no zero-point terms. A learned potential proposed the structures, r²SCAN+rVV10 converged them, and any other method is a single point on those. This sort missed our check against the temperatures at which chlorosilanes begin to exchange Cl for F on fluoride powders, which tests only an order. Over 14 cases, the path's highest point over the free reagent in r²SCAN+rVV10 put 16 of 22 like pairs (73%) in the measured order, where the mark was 75% and chance gives 50%. No other reagent or sort of surface was tested. Si(CH₃)₄, which doesn't react, lay above SiCl₄ on 5 of the 5 fluorides that have both values, where the mark was 5 of 6. No single step's measured barrier was found. RPBE has no dispersion term, so can put a state that dispersion binds, as it does a large adsorbed molecule, far too high. The methods' agreement is therefore also counted without it. A search with twice the effort and another seed led DFT to a highest saddle or a product over 0.1 eV lower in 8 of 28 repeated cases (by up to 1.19 eV), and to another sort of outcome in 3. On bare oxides alone, it found a lower one in 4 of 7. "], "members": [{"member": "Br", "note": "F* + TiBr₄ → Br* + TiFBr₃. The gas is bound as an adduct, by its Ti to the surface's F. Its own record lists a doubt.", "r²SCAN+rVV10": -1.3, "HSE06-D3(BJ)": -1.53, "rev-vdW-DF2": -0.95, "RPBE": 0.31, "ωB97M-V": -1.35}, {"member": "Cl", "note": "F* + TiCl₄ → Cl* + TiFCl₃. The gas is bound as an adduct, by its Ti to the surface's F. Its own record lists a doubt.", "r²SCAN+rVV10": -1.31, "HSE06-D3(BJ)": -1.43, "rev-vdW-DF2": -0.99, "RPBE": 0.19, "ωB97M-V": -1.33}], "agreement": {"margin": 0.03, "all methods but RPBE": {"on_each_member's_sign": {"agree": 2, "disagree": 0}, "on_each_pair's_order": {"agree": 0, "disagree": 1}}, "all methods": {"on_each_member's_sign": {"agree": 0, "disagree": 2}, "on_each_pair's_order": {"agree": 0, "disagree": 1}}, "HSE06-D3(BJ) against r²SCAN+rVV10": {"on_each_member's_sign": {"agree": 2, "disagree": 0}, "on_each_pair's_order": {"agree": 0, "disagree": 0, "too_close_to_tell": 1}, "mean_difference": -0.175, "mean_absolute_difference_as_percent_of_the_mean_size": 13.4, "mean_absolute_difference_in_changes_between_members_as_percent_of_their_mean_size": null}, "rev-vdW-DF2 against r²SCAN+rVV10": {"on_each_member's_sign": {"agree": 2, "disagree": 0}, "on_each_pair's_order": {"agree": 0, "disagree": 0, "too_close_to_tell": 1}, "mean_difference": 0.335, "mean_absolute_difference_as_percent_of_the_mean_size": 25.7, "mean_absolute_difference_in_changes_between_members_as_percent_of_their_mean_size": null}, "ωB97M-V against r²SCAN+rVV10": {"on_each_member's_sign": {"agree": 2, "disagree": 0}, "on_each_pair's_order": {"agree": 0, "disagree": 0, "too_close_to_tell": 1}, "mean_difference": -0.035, "mean_absolute_difference_as_percent_of_the_mean_size": 2.7, "mean_absolute_difference_in_changes_between_members_as_percent_of_their_mean_size": null}, "RPBE against r²SCAN+rVV10": {"on_each_member's_sign": {"agree": 0, "disagree": 2}, "on_each_pair's_order": {"agree": 0, "disagree": 0, "too_close_to_tell": 1}, "mean_difference": 1.56, "mean_absolute_difference_as_percent_of_the_mean_size": 119.2, "mean_absolute_difference_in_changes_between_members_as_percent_of_their_mean_size": null}}}, {"quantity": "the reaction energy, in eV", "methods_and_checks": ["A model of a step in thermal atomic layer etching. Materials and reagents are varied systematically, so this pair needn't be a known or workable etch. A star marks what is bound to the surface. Each gas is the one written molecule, though some would condense or form dimers, as those of Al and Ga do strongly. Plane-wave PAW DFT on slabs in the DFT code, with no zero-point terms. A learned potential proposed the structures, r²SCAN+rVV10 converged them, and any other method is a single point on those. This sort missed our check against the temperatures at which chlorosilanes begin to exchange Cl for F on fluoride powders, which tests only an order. Over 14 cases, the path's highest point over the free reagent in r²SCAN+rVV10 put 16 of 22 like pairs (73%) in the measured order, where the mark was 75% and chance gives 50%. No other reagent or sort of surface was tested. Si(CH₃)₄, which doesn't react, lay above SiCl₄ on 5 of the 5 fluorides that have both values, where the mark was 5 of 6. No single step's measured barrier was found. RPBE has no dispersion term, so can put a state that dispersion binds, as it does a large adsorbed molecule, far too high. The methods' agreement is therefore also counted without it. A search with twice the effort and another seed led DFT to a highest saddle or a product over 0.1 eV lower in 8 of 28 repeated cases (by up to 1.19 eV), and to another sort of outcome in 3. On bare oxides alone, it found a lower one in 4 of 7. "], "members": [{"member": "Br", "note": "F* + TiBr₄ → Br* + TiFBr₃. The surface after is in the lowest form that was found with the ligand on that atom, and not the path's own. Its own record lists a doubt.", "r²SCAN+rVV10": -0.4, "rev-vdW-DF2": -0.32, "RPBE": -0.16, "HSE06-D3(BJ)": -0.5, "ωB97M-V": -0.52}, {"member": "Cl", "note": "F* + TiCl₄ → Cl* + TiFCl₃. Its own record lists a doubt.", "r²SCAN+rVV10": -0.37, "HSE06-D3(BJ)": -0.44, "rev-vdW-DF2": -0.31, "RPBE": -0.19, "ωB97M-V": -0.46}], "agreement": {"margin": 0.03, "all methods but RPBE": {"on_each_member's_sign": {"agree": 2, "disagree": 0}, "on_each_pair's_order": {"agree": 0, "disagree": 0, "too_close_to_tell": 1}}, "all methods": {"on_each_member's_sign": {"agree": 2, "disagree": 0}, "on_each_pair's_order": {"agree": 0, "disagree": 0, "too_close_to_tell": 1}}, "rev-vdW-DF2 against r²SCAN+rVV10": {"on_each_member's_sign": {"agree": 2, "disagree": 0}, "on_each_pair's_order": {"agree": 0, "disagree": 0, "too_close_to_tell": 1}, "mean_difference": 0.07, "mean_absolute_difference_as_percent_of_the_mean_size": 18.2, "mean_absolute_difference_in_changes_between_members_as_percent_of_their_mean_size": 66.7}, "HSE06-D3(BJ) against r²SCAN+rVV10": {"on_each_member's_sign": {"agree": 2, "disagree": 0}, "on_each_pair's_order": {"agree": 0, "disagree": 0, "too_close_to_tell": 1}, "mean_difference": -0.085, "mean_absolute_difference_as_percent_of_the_mean_size": 22.1, "mean_absolute_difference_in_changes_between_members_as_percent_of_their_mean_size": 100.0}, "ωB97M-V against r²SCAN+rVV10": {"on_each_member's_sign": {"agree": 2, "disagree": 0}, "on_each_pair's_order": {"agree": 0, "disagree": 0, "too_close_to_tell": 1}, "mean_difference": -0.105, "mean_absolute_difference_as_percent_of_the_mean_size": 27.3, "mean_absolute_difference_in_changes_between_members_as_percent_of_their_mean_size": 100.0}, "RPBE against r²SCAN+rVV10": {"on_each_member's_sign": {"agree": 2, "disagree": 0}, "on_each_pair's_order": {"agree": 0, "disagree": 0, "too_close_to_tell": 1}, "mean_difference": 0.21, "mean_absolute_difference_as_percent_of_the_mean_size": 54.5, "mean_absolute_difference_in_changes_between_members_as_percent_of_their_mean_size": 200.0}}}]}